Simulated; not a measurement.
{"formula": "LiMgPtSb", "space_group": "F-43m", "property": "orbital make-up of the electronic states", "method": {"name": "r²SCAN, with Löwdin's projections of the states", "program": "our DFT code", "known_error": "In our tests on 61 crystals, our DFT code and VASP agreed within 0.05 eV on a centre and 1 point on a share nine times in ten, but another choice of orbitals often changes a share by 10 to 60% of itself, and typically moves a centre by 0.1 eV, or by 0.3 for an early metal's d and 0.7 for a metal's p."}, "notes": ["Our DFT code projects the states on free atoms' orbitals, made orthogonal by Löwdin's method, and our own script averages over energy, so counts and shares are approximate.", "A shell's centre is the mean energy of the middle 80% of its filled states, over all its element's atoms, and its marks are the means around their 10% and 90% points. Its count includes its share of the bonds, so a formally empty shell has one too.", "Energies are from the Fermi level, and states are counted down to −12 eV, or −17 for Sb 5s and Sb 5p. A shell may have gaps between its marks, so its centre is a mean and needn't be a level. Weight in a distant band can pull a mark far out, and the centre too.", "Densities of states are of both spins, and are converged to about 5%, except beside narrow peaks and in dips. Those at the Fermi level are averaged over about 0.1 eV, so beside a steep edge they take in its tail.", "These states are calculated without spin–orbit coupling, which would split Pt 5d and Sb 5p."], "caution": "Some of these results are doubtful; see the notes after them.", "values": {"filled_shells": {"Pt 5d": {"electrons_per_atom": 9.3, "centre_eV": -4.45, "lower_mark_eV": -6.0, "upper_mark_eV": -2.7}, "Sb 5s": {"electrons_per_atom": 1.7, "centre_eV": -11.06, "lower_mark_eV": -12.1, "upper_mark_eV": -4.5}, "Sb 5p": {"electrons_per_atom": 4.2, "centre_eV": -4.76, "lower_mark_eV": -7.3, "upper_mark_eV": -1.6}}, "states_at_the_fermi_level_per_eV_per_atom": 0.08, "mean_states_per_eV_per_atom_in_ranges_from_the_fermi_level": {"−1.5 to 0 eV": 0.12, "−0.3 to 0 eV": 0.058, "0 to 0.3 eV": 0.11, "0 to 1.5 eV": 0.36}, "shares_at_the_fermi_level_percent": {"Sb 5p": 31, "Sb 5s": 15, "Pt 5d": 12, "the rest": 43}, "states_at_the_fermi_level_per_eV_per_atom_of_its_element": {"Pt 5d": 0.037, "Sb 5s": 0.048, "Sb 5p": 0.098}}, "structure": {"cell": {"a": 6.481}, "sites": [["Li", "4a", 0, 0, 0], ["Mg", "4c", 0.25, 0.25, 0.25], ["Pt", "4b", 0.5, 0.5, 0.5], ["Sb", "4d", 0.75, 0.75, 0.75]], "relaxed_in": "r²SCAN", "starting_structure": "a calculated one from the Materials Project"}, "ground_state": {"method": "r²SCAN", "program": "our DFT code", "energy_above_hull_meV_per_atom": 132, "magnetic_order": "none"}, "notes_on_the_results": {"notes": ["Within 1.5 eV of the Fermi level the density of states, per eV and atom and averaged over about 0.1 eV, is highest (0.68) at +0.80 eV. It stays above half of that from +0.48 to +1.13 eV. Within 1.5 eV of the Fermi level it is lowest (0.059) at −0.15 eV.", "The rest of the states lies in shells that aren't named, such as most elements' outer s, or in no orbital, as between the atoms. At the Fermi level it is so large that the named shells are a poor description. Most metals' empty p shells aren't projected on, so their neighbours' counts and shares take in part of that weight."]}, "run_times": {"this_property": ["Our DFT code, r²SCAN single point with density of states (4 atoms, 10×10×10 k-mesh, 18×18×18 k-mesh for the density of states): 14 s on 4 vCPUs (AMD EPYC)."]}}